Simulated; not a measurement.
{"formula": "NiCrO4", "space_group": "Cmcm", "property": "Bader charges", "method": {"name": "r²SCAN+U (U = 2.4 eV on Ni and 1 eV on Cr), with Bader's analysis of the density", "program": "our DFT code", "known_error": "In our tests on over 100 crystals, our DFT code's and VASP's mean charges of an element differed by 0.01 e in the median, and by about 0.3 e at most, in perchlorates, where our DFT code's match a calculation with all the electrons."}, "notes": ["Sites are numbered by element in the order of the structure's list, and are given only where an element's atoms differ by 0.05 e or more.", "A Bader charge is not an oxidation state: in a salt it's usually smaller, and in an alloy it also counts how the atoms share the space.", "Our own script averages the atoms' charges, and gives any maximum of the density on a bond between two like atoms of a non-metal or metalloid to those atoms.", "The remaining notes are on the crystal's structure and ground state.", "In our tests on oxides of divalent Mn or Ni, the gap in r²SCAN with a U was mostly too narrow, by up to 1.8 eV.", "r²SCAN+U can choose the wrong magnetic order, or give one to a crystal that really has none."], "values": {"mean_charges_e": {"Ni": 1.44, "Cr": 2.21, "O": -0.91}, "charges_of_unlike_sites_e": {"O1": -0.82, "O2": -1.0}, "mean_basin_volumes_Å3": {"Ni": 8.6, "Cr": 7.1, "O": 13.4}}, "structure": {"cell": {"a": 5.466, "b": 8.221, "c": 6.171}, "sites": [["Ni", "4a", 0, 0, 0], ["Cr", "4c", 0, 0.3578, 0.25], ["O", "8f", 0, 0.2438, 0.0383], ["O", "8g", 0.254, 0.4746, 0.25]], "relaxed_in": "r²SCAN+U (U = 2.4 eV on Ni and 1 eV on Cr)", "starting_structure": "a measured one from the Crystallography Open Database"}, "ground_state": {"method": "r²SCAN+U", "program": "our DFT code", "energy_above_hull_meV_per_atom": 0, "magnetic_order": "antiferromagnetic"}, "run_times": {"this_property": ["Our DFT code, r²SCAN+U single point with Bader charges (24 atoms, 144 k-points, spin-polarised): 31 s on 16 vCPUs (Intel Xeon)."]}}